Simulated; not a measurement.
{"formula": "Sr2GaO3Cl", "space_group": "P4/nmm", "property": "band gap under pressure", "method": {"name": "r²SCAN, from cells of slightly less and more volume with the shape and atoms relaxed, at 0 K", "program": "dft", "known_error": "In our tests of r²SCAN on nine mostly stiff crystals without moments, the gap's dE/d ln V was on average 1.0 eV from the measured one and its dE/dP 7 meV per GPa, though a soft crystal's error per GPa can be many times that."}, "notes": ["The remaining notes are on the crystal's structure and ground state.", "The gap in r²SCAN is typically 20 to 30% too narrow, by our tests."], "caution": "Some of these results are doubtful; see the notes after them.", "structure": {"origin_choice": 2, "cell": {"a": 3.881, "c": 14.55}, "sites": [["Sr", "2c", 0.25, 0.25, 0.0938], ["Sr", "2c", 0.25, 0.25, 0.3413], ["Ga", "2c", 0.25, 0.25, 0.7968], ["O", "2c", 0.25, 0.25, 0.9254], ["O", "4f", 0.75, 0.25, 0.2283], ["Cl", "2c", 0.25, 0.25, 0.5775]], "relaxed_in": "r²SCAN", "starting_structure": "a calculated one, made by putting other elements into a structure from the Materials Project or the Crystallography Open Database and relaxing it with the learned potential PET-OMat"}, "values": {"gap_slope_with_pressure_meV_per_GPa": 72.6, "gap_slope_with_log_volume_eV": -4.48, "least_direct_gap_slope_with_log_volume_eV": null, "hydrostatic_bulk_modulus_GPa": 61.8}, "ground_state": {"method": "r²SCAN", "program": "dft", "energy_above_hull_meV_per_atom": 0, "band_gap_eV": 3.09, "magnetic_order": "none"}, "notes_on_the_results": {"notes": ["With 2% less and more volume (steps of 0.02 in ln V), and the shape and atoms relaxed, the pressure changes by +1.47 and −1.00 GPa, which is a bulk modulus of 61.8 GPa. Each 1% of volume changes a by 0.14% and c by 0.72%.", "The r²SCAN gap changes by +103 meV when squeezed and by −76 meV when stretched, so dE/d ln V is −4.48 eV and dE/dP is 72.6 meV per GPa.", "The least direct gap changes by +96 meV when squeezed and by −78 meV when stretched. Those make no single slope. The squeezed side alone gives a dE/d ln V of −4.78 eV and the stretched side −3.88, and neither counts as a result."]}, "run_times": {"this_property": ["r²SCAN relaxation in a fixed cell, 7 runs (14 atoms, 196 k-points): from 10 s (1 step) to 18 s (5 steps) on 16 vCPUs (Intel Xeon), summing to 98 s.", "r²SCAN single point with band energies, 3 runs (14 atoms, bands at 39 k-points): from 16 s (50 k-points) to 23 s (36 k-points) on 4 vCPUs (Intel Xeon), summing to 62 s.", "Together these used 30 vCPU-minutes."]}}